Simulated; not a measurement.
{"formula": "BaSrCdAsP", "space_group": "Cmc2_1", "property": "refractive index and optical absorption", "method": {"name": "r²SCAN+rVV10 by independent particles, moved to HSE06's gap, without excitons, local fields, phonons or spin–orbit coupling", "program": "dft", "known_error": "In our tests on 54 crystals with direct gaps over 1.2 eV, it missed the refractive index measured below the gap by 3% on average, while Abbe numbers were about a quarter too high, and absorption near the edge was often only half the measured."}, "notes": ["The onsets share the error of HSE06's gap. In our tests on 150 semiconductors to which it gave 1 to 4 eV, HSE06 missed the measured gap by 0.3 eV on average, and was up to about 1 eV too narrow in ionic ones."], "caution": "Some of these results are doubtful; see the notes after them.", "structure": {"cell": {"a": 4.463, "b": 17.225, "c": 7.605}, "sites": [["Ba", "4a", 0, 0.2066, 0], ["Sr", "4a", 0, 0.0335, 0.3388], ["Cd", "4a", 0, 0.4059, 0.1795], ["As", "4a", 0, 0.4394, 0.5451], ["P", "4a", 0, 0.1667, 0.5907]], "relaxed_in": "r²SCAN+rVV10", "starting_structure": "a calculated one from the Open Quantum Materials Database"}, "values": {"refractive_index_at_long_wavelengths": 2.95, "electronic_permittivity": 8.7, "refractive_index_at_589_nm": 3.58, "refractive_index_at_589_nm_by_polarisation": {"along a": 3.56, "along b": 3.73, "along c": 3.46}, "birefringence_at_long_wavelengths": 0.054, "birefringence_at_589_nm": 0.274, "abbe_number": null, "onset_of_direct_absorption_at_1_per_μm_eV": 1.62, "onset_above_band_gap_eV": 0.25, "onset_of_direct_absorption_at_10_per_μm_eV": 2.35, "direct_absorption_at_589_nm_per_μm": 6.7, "efficiency_of_an_ideal_solar_cell_0.5_μm_thick_by_direct_absorption_percent": 25.9}, "ground_state": {"method": "r²SCAN+rVV10", "program": "dft", "energy_above_hull_meV_per_atom": 0, "magnetic_order": "none"}, "notes_on_the_results": {"notes": ["Every transition is moved up by 0.31 eV, which makes the least direct gap 1.37 eV, as in HSE06. That is also its band gap.", "The transition across r²SCAN+rVV10's least direct gap, at Γ, is weak: its Kane energy 2|p|²/m is 0.58 eV, as a mean over polarisations (1.7 along a, 0.00 along b and 0.00 along c). The first transition at that point whose mean Kane energy is 1 eV or more lies 0.15 eV higher.", "Some polarisation reaches 1 per μm at 1.55 eV, and at 1.86 eV all of them do, a spread of 0.31 eV. By axis, it is first reached at 1.86 eV along a, 1.65 eV along b and 1.55 eV along c.", "Up to 8 eV, the mean ε₂, smoothed by 0.1 eV, has peaks of 14 at 3.2 eV and 13 at 4.1 eV.", "Light of 589 nm lies above the direct gap, so the index there is the real part of a complex one, which we haven't tested and which can change fast with the wavelength. The mean index rises by 0.2857 from 656 to 486 nm, for an Abbe number of 9.0, which doesn't count, since the crystal absorbs at or near those wavelengths.", "Sunlight (AM1.5G) offers 34.1 mA/cm² above the band gap of 1.37 eV, of which a film 500 nm thick on a mirror, with no reflection at its front, absorbs 26.5. With only the radiative loss of a perfect absorber with that gap, a film's efficiency would be 25.9%.", "The remaining notes are on the crystal's structure and ground state.", "At its size, the gap in r²SCAN+rVV10 is typically 20 to 40% too narrow, by our tests, and can be under half the real one."]}, "run_times": {"this_property": ["HSE06 single point (10 atoms, 48 k-points): 12 s on 16 vCPUs (AMD EPYC).", "r²SCAN+rVV10 single point with independent-particle optics (10 atoms, 60 k-points, 30-point k-mesh for the optics, 132 bands, k·p interpolation between the k-points): 2.1 min on 4 vCPUs (Intel Xeon).", "r²SCAN+rVV10 single point with independent-particle optics (10 atoms, 60 k-points, 1 k-point for the optics, 37 empty bands): 80 s on 4 vCPUs (Intel Xeon).", "Together these used 17 vCPU-minutes."]}}